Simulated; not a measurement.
{"formula": "LaMg2InGe", "space_group": "I4mm", "property": "orbital make-up of the electronic states", "method": {"name": "r²SCAN, with Löwdin's projections of the states", "program": "our DFT code", "known_error": "In our tests on 61 crystals, our DFT code and VASP agreed within 0.05 eV on a centre and 1 point on a share nine times in ten, but another choice of orbitals often changes a share by 10 to 60% of itself, and typically moves a centre by 0.1 eV, or by 0.3 for an early metal's d and 0.7 for a metal's p."}, "notes": ["Our DFT code projects the states on free atoms' orbitals, made orthogonal by Löwdin's method, and our own script averages over energy, so counts and shares are approximate.", "A shell's centre is the mean energy of the middle 80% of its filled states, over all its element's atoms, and its marks are the means around their 10% and 90% points. Its count includes its share of the bonds, so a formally empty shell has one too.", "Energies are from the Fermi level, and states are counted down to −12 eV, or −17 for La 5d, In 5s, In 5p, Ge 4s and Ge 4p. A shell may have gaps between its marks, so its centre is a mean and needn't be a level. Weight in a distant band can pull a mark far out, and the centre too.", "Densities of states are of both spins, and are converged to about 5%, except beside narrow peaks and in dips. Those at the Fermi level are averaged over about 0.1 eV, so beside a steep edge they take in its tail.", "The rest of the states lies in shells that aren't named, such as most elements' outer s, or in no orbital, as between the atoms. Most metals' empty p shells aren't projected on, so their neighbours' counts and shares take in part of that weight.", "The d shell of La is wide enough to take in part of the neighbours' states, so its weight in the filled states and at the Fermi level can be too high.", "The f shell of La is empty in the free atom, so its count is mixed in from other states, and its weight in the filled states and at the Fermi level depends much on the projection.", "These states are calculated without spin–orbit coupling, which would split In 5p."], "caution": "The crystal's structure or ground state is in some doubt; see the notes after the results.", "values": {"filled_shells": {"La 5d": {"electrons_per_atom": 2.3, "centre_eV": -1.99, "lower_mark_eV": -6.4, "upper_mark_eV": -0.2}, "La 4f": {"electrons_per_atom": 0.1, "centre_eV": -1.46, "lower_mark_eV": -4.2, "upper_mark_eV": -0.1}, "In 5s": {"electrons_per_atom": 1.3, "centre_eV": -5.95, "lower_mark_eV": -8.2, "upper_mark_eV": -2.5}, "In 5p": {"electrons_per_atom": 2.9, "centre_eV": -2.23, "lower_mark_eV": -5.6, "upper_mark_eV": -0.6}, "Ge 4s": {"electrons_per_atom": 1.5, "centre_eV": -8.85, "lower_mark_eV": -9.5, "upper_mark_eV": -4.6}, "Ge 4p": {"electrons_per_atom": 3.6, "centre_eV": -2.67, "lower_mark_eV": -4.9, "upper_mark_eV": -1.3}}, "states_at_the_fermi_level_per_eV_per_atom": 0.42, "mean_states_per_eV_per_atom_in_ranges_from_the_fermi_level": {"−1.5 to 0 eV": 0.36, "−0.3 to 0 eV": 0.45, "0 to 0.3 eV": 0.49, "0 to 1.5 eV": 0.6}, "shares_at_the_fermi_level_percent": {"La 5d": 41, "In 5p": 21, "Ge 4p": 10, "La 4f": 5, "In 5s": 4, "Ge 4s": 3, "the rest": 15}, "states_at_the_fermi_level_per_eV_per_atom_of_its_element": {"La 5d": 0.87, "La 4f": 0.11, "In 5s": 0.087, "In 5p": 0.44, "Ge 4s": 0.055, "Ge 4p": 0.22}}, "structure": {"cell": {"a": 4.48, "c": 12.177}, "sites": [["La", "2a", 0, 0, 0], ["Mg", "4b", 0, 0.5, 0.2355], ["In", "2a", 0, 0, 0.3821], ["Ge", "2a", 0, 0, 0.6012]], "relaxed_in": "r²SCAN", "starting_structure": "a calculated one from the Open Quantum Materials Database"}, "ground_state": {"method": "r²SCAN", "program": "our DFT code", "energy_above_hull_meV_per_atom": 39, "magnetic_order": "ferromagnetic"}, "notes_on_the_results": {"notes": ["Within 1.5 eV of the Fermi level the density of states, per eV and atom and averaged over about 0.1 eV, is highest (1.99) at the upper end of that range. Within 1.5 eV of the Fermi level it is lowest (0.27) at −0.80 eV.", "The remaining notes are on the crystal's structure and ground state.", "DFT often gives a metal weak moments that the real one lacks, so this one's may not be real."]}, "run_times": {"this_property": ["Our DFT code, r²SCAN single point with density of states, 2 runs (5 atoms, 16×16×16 k-mesh for the density of states, spin-polarised): 45 s (9×9×9 k-mesh) and 69 s (13×13×13 k-mesh) on 16 vCPUs (AMD EPYC)."]}}